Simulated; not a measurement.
{"material": "Al0.75Sc0.25N with Be on 8.33% of the cation sites and O on 8.33% of the anion sites, stress-free", "wanted": "its permittivity, stiffness and piezoelectric constants", "series": ["Wurtzites with 4 Be on cation sites and 4 O on anion sites, in a cell of 48 formula units, stress-free: the host changes", "Al0.75Sc0.25N with 4 X on cation sites and 4 O on anion sites, in a cell of 48 formula units, stress-free: the element X changes", "Al0.75Sc0.25N with n Be on cation sites and n O on anion sites, in a cell of 48 formula units, stress-free: the number n changes"], "method": "Plane-wave PAW DFT in our DFT code, at 0 K, in a neutral periodic cell of 48 formula units, Al32Sc12Be4N44O4, with a smooth cutoff centred at 570 eV (510 in HSE06). Structures were searched with the learned potential PET-MAD, and relaxed on the forces of r²SCAN+rVV10. The cations are in one fixed quasi-random arrangement. Vacancies and guest anions are on the lowest sites that a search of the stress-free phase found. The cell's a and c are relaxed, and it keeps its hexagonal shape. Values in r²SCAN, PBEsol, LDA and HSE06 are each relaxed again in that functional, on its own lattice. Gaps are between the last filled and the first empty level on four k-points that include Γ, after a search for lower electronic states. Optical permittivities and Born charges are by perturbation theory, on k-points that our DFT code refines. The ions' harmonic response, the stiffness and the Berry phases are by finite differences on the k-point (¼, ¼, ¼), and in HSE06 on those four points.", "definitions": "Permittivities are relative and at fixed strain, stiffnesses are at fixed field, and piezoelectric constants are the proper ones. All are those of one domain, with no part from moving walls, hopping defects or a change of phase. Axis 3 is c, from a cation to the anion that it bonds along c, and the tensors are averaged about it. d33f = e33/C33 and e31f = e31 − e33·C13/C33 are a clamped film's, kt² = e33²/(e33² + ε₀·ε33·C33), and the sound speed is the longitudinal one at open circuit. The effective polar frequency is that at which one vibration with all the Born charges' strength would give the ions' part of the permittivity. The shifts are means along axis 3, for a field or a strain along it, and linearity is tested only there. Coordinations are Hoppe's effective ones.", "known_errors": ["Mean errors of r²SCAN+rVV10 against measurements at room temperature, with marks that were set beforehand: undoped wurtzites' stiffness, 5% on 15 values (mark 10%); undoped wurtzites' piezoelectric constants, 17% on 6 values (mark 20%); undoped wurtzites' static permittivity, 8% on 5 values (mark 15%); AlScN's stiffness, 5% on 14 values (mark 10%) and 8% on 6 changes with doping (mark 50%); AlScN's piezoelectric constants e, 10% on 11 values (mark 20%) and 22% on 2 changes with doping (mark 50%); AlScN's piezoelectric constants d, 13% on 7 values (mark 30%); d33 in wurtzite alloys other than AlScN, 57% on 4 values (mark 30%), which misses; their gain in d33, 37% on 6 changes with doping (mark 50%); AlN alloys' coupling, 36% on 7 values (mark 30%) and 65% on 2 changes with doping (mark 50%), which misses; AlN alloys' sound speed, 6% on 5 values (mark 7%) and 20% on 3 changes with doping (mark 50%); AlN alloys' static permittivity, 19% on 8 values (mark 20%); wurtzites' optical permittivity, 12% on 11 values (mark 10%) and 37% on 5 changes with doping (mark 50%), which misses.", "For AlN and its alloys alone, the sizes were off by these amounts: static permittivity −35 to +15% (9 values); constants e −13 to +24% (14 values); constants d −22 to +28% (9 values); coupling −4 to +94% (7 values); stiffness −16 to +14% (19 values); optical permittivity −6 to −3% (3 values).", "Most alloys' measured values are films' or resonators', and laboratories differ by up to about half, so that error may not all be the method's. Strained films, GaN's piezoelectric constants and hosts other than AlN, GaN and ZnO weren't checked against measurements.", "Against denser k-meshes, in three alloys, the semilocal permittivities, stiffnesses and e33 moved by 0.2% at most, and the shears' e by under 2%.", "In 8 polar cells VASP, along our DFT code's patterns of shifts, differed on average by 12.6% in the ions' part of ε33, 1.2% in e33 and 0.3% in C33.", "In 12 nitride alloys, the standard deviation between two or three quasi-random arrangements was 0 to 8% in e33, 1 to 12% in d33f and 0 to 5% in ε33."], "phases": {"wurtzite": {"static_permittivity_33": {"r²SCAN+rVV10": 12.03, "r²SCAN": 12.0, "PBEsol": 12.93, "LDA": 12.78, "HSE06": 11.87}, "static_permittivity_11": {"r²SCAN+rVV10": 8.96, "r²SCAN": 8.96, "PBEsol": 9.53, "LDA": 9.41, "HSE06": 8.76}, "optical_permittivity_33": {"r²SCAN+rVV10": 4.88, "r²SCAN": 4.86, "PBEsol": 5.33, "LDA": 5.28, "HSE06": 4.67}, "optical_permittivity_11": {"r²SCAN+rVV10": 4.64, "r²SCAN": 4.62, "PBEsol": 5.04, "LDA": 4.99, "HSE06": 4.45}, "e33_C_per_m2": {"r²SCAN+rVV10": 2.35, "r²SCAN": 2.26, "PBEsol": 2.51, "LDA": 2.68, "HSE06": 2.35}, "e31_C_per_m2": {"r²SCAN+rVV10": -0.56, "r²SCAN": -0.55, "PBEsol": -0.54, "LDA": -0.55, "HSE06": -0.57}, "e15_C_per_m2": {"r²SCAN+rVV10": -0.22, "r²SCAN": -0.21, "PBEsol": -0.22, "LDA": -0.22, "HSE06": -0.22}, "d33_pm_per_V": {"r²SCAN+rVV10": 15.9, "r²SCAN": 14.8, "PBEsol": 19.8, "LDA": 21.1, "HSE06": 16.0}, "d31_pm_per_V": {"r²SCAN+rVV10": -5.6, "r²SCAN": -5.3, "PBEsol": -6.9, "LDA": -7.3, "HSE06": -5.7}, "d15_pm_per_V": {"r²SCAN+rVV10": -2.2, "r²SCAN": -2.1, "PBEsol": -2.3, "LDA": -2.2, "HSE06": -2.1}, "d33f_pm_per_V": {"r²SCAN+rVV10": 10.14, "r²SCAN": 9.6, "PBEsol": 12.18, "LDA": 12.86, "HSE06": 10.15}, "e31f_C_per_m2": {"r²SCAN+rVV10": -1.75, "r²SCAN": -1.66, "PBEsol": -1.92, "LDA": -2.06, "HSE06": -1.78}, "thickness_coupling_kt2_percent": {"r²SCAN+rVV10": 18.3, "r²SCAN": 17.0, "PBEsol": 21.1, "LDA": 23.3, "HSE06": 18.5}, "C33_GPa": {"r²SCAN+rVV10": 232, "r²SCAN": 235, "PBEsol": 206, "LDA": 208, "HSE06": 231}, "C11_GPa": {"r²SCAN+rVV10": 298, "r²SCAN": 298, "PBEsol": 277, "LDA": 286, "HSE06": 301}, "C12_GPa": {"r²SCAN+rVV10": 131, "r²SCAN": 128, "PBEsol": 125, "LDA": 131, "HSE06": 130}, "C13_GPa": {"r²SCAN+rVV10": 117, "r²SCAN": 116, "PBEsol": 113, "LDA": 118, "HSE06": 119}, "C44_GPa": {"r²SCAN+rVV10": 101, "r²SCAN": 101, "PBEsol": 94, "LDA": 98, "HSE06": 103}, "sound_speed_along_c_km_per_s": {"r²SCAN+rVV10": 9.27, "r²SCAN": 9.28, "PBEsol": 8.9, "LDA": 8.96, "HSE06": 9.27}, "gap_eV": {"r²SCAN+rVV10": 3.87, "r²SCAN": 3.9, "PBEsol": 3.37, "LDA": 3.33, "HSE06": 4.79}, "lattice_constants_A": {"r²SCAN+rVV10": [3.217, 4.95], "r²SCAN": [3.221, 4.964], "PBEsol": [3.223, 4.94], "LDA": [3.198, 4.89], "HSE06": [3.22, 4.948]}, "what_explains_them_in_r²SCAN+rVV10": {"c_over_a": 1.539, "mean_u": 0.3886, "least_and_most_buckling_of_a_column_A": [0.31, 0.76], "volume_per_cation_site_A3": 22.18, "density_g_per_cm3": 3.306, "by_element": {"Al": {"coordination": 4.0, "bond_A": 1.891, "bader_charge_e": 2.5, "born_charge_11_33_e": [2.6, 2.73], "shift_against_N_pm_per_MV_per_cm": 0.25, "shift_against_N_pm_per_percent_of_strain": 0.98}, "Be": {"coordination": 3.0, "bond_A": 1.699, "bader_charge_e": 1.73, "born_charge_11_33_e": [1.74, 1.92], "shift_against_N_pm_per_MV_per_cm": 0.26, "shift_against_N_pm_per_percent_of_strain": 1.07}, "Sc": {"coordination": 4.0, "bond_A": 2.069, "bader_charge_e": 1.89, "born_charge_11_33_e": [2.98, 3.29], "shift_against_N_pm_per_MV_per_cm": 0.45, "shift_against_N_pm_per_percent_of_strain": 2.36}, "N": {"coordination": 3.7, "bond_A": 1.904, "bader_charge_e": -2.34, "born_charge_11_33_e": [-2.66, -2.84]}, "O": {"coordination": 2.8, "bond_A": 1.829, "bader_charge_e": -1.68, "born_charge_11_33_e": [-2.22, -2.39], "shift_against_N_pm_per_MV_per_cm": -0.01, "shift_against_N_pm_per_percent_of_strain": -0.7}}, "largest_shear_stress_that_the_held_shape_leaves_GPa": 1.6, "vacancies'_and_guest_anions'_sites": [{"what": "O", "bonded_sites": ["Al", "Al", "Be", "Sc"], "nearest_dopant_A": 1.9}, {"what": "O", "bonded_sites": ["Al", "Al", "Be", "Sc"], "nearest_dopant_A": 1.9}, {"what": "O", "bonded_sites": ["Al", "Al", "Be", "Be"], "nearest_dopant_A": 1.9}, {"what": "O", "bonded_sites": ["Al", "Al", "Be", "Sc"], "nearest_dopant_A": 1.9}], "effective_polar_frequency_11_33_per_cm": [618, 512], "ions'_part_of_the_permittivity_33": {"linear": 7.15, "between fields of ±1 MV/cm": 7.13}, "with_the_ions_clamped": {"e33_C_per_m2": -0.5, "C33_GPa": 385}, "ions'_part_of_e33_C_per_m2": {"linear": 2.86, "between strains of ±0.5%": 2.86}}}}, "changes": {"from": "AlN with Sc on 25% of the cation sites, stress-free", "the wurtzite phase's static permittivity along c": {"r²SCAN+rVV10": 0.06, "r²SCAN": 0.02, "PBEsol": 0.13, "LDA": 0.2, "HSE06": 0.01, "methods_agree_on_the_sign": "too close to tell"}, "the wurtzite phase's e33, in C/m²": {"r²SCAN+rVV10": 0.1, "r²SCAN": 0.09, "PBEsol": 0.15, "LDA": 0.19, "HSE06": 0.08, "methods_agree_on_the_sign": "yes"}, "the wurtzite phase's d33 with its plane clamped, in pm/V": {"r²SCAN+rVV10": 1.08, "r²SCAN": 0.94, "PBEsol": 1.63, "LDA": 2.02, "HSE06": 0.95, "methods_agree_on_the_sign": "yes"}, "the wurtzite phase's thickness coupling kt², in %": {"r²SCAN+rVV10": 2.2, "r²SCAN": 2.0, "PBEsol": 3.1, "LDA": 3.8, "HSE06": 1.9, "methods_agree_on_the_sign": "yes"}, "the wurtzite phase's C33, in GPa": {"r²SCAN+rVV10": -16, "r²SCAN": -16, "PBEsol": -18, "LDA": -22, "HSE06": -15, "methods_agree_on_the_sign": "yes"}}, "r²SCAN+rVV10_structure_of_the_wurtzite_phase": {"cell_A": [[9.65, 0.0, 0.0], [0.0, 11.143, 0.0], [0.0, 0.0, 9.901]], "fractional_positions": {"Al": "0.0001 0.9996 0.0002; 0.1662 0.2513 0.9967; 0.9993 0.1627 0.2486; 0.1630 0.4055 0.2443; 0.9923 0.9997 0.5016; 0.1512 0.2514 0.4954; 0.9947 0.1614 0.7493; 0.0067 0.4896 0.9833; 0.1562 0.9183 0.2572; 0.9932 0.4981 0.5074; 0.1526 0.7501 0.5038; 0.9878 0.6562 0.7486; 0.1587 0.9158 0.7478; 0.3320 0.1718 0.2604; 0.5027 0.4105 0.2553; 0.5115 0.2499 0.4983; 0.3315 0.4953 0.0027; 0.4979 0.7489 0.9990; 0.5071 0.9203 0.2578; 0.5086 0.7499 0.5056; 0.5045 0.9136 0.7462; 0.8446 0.2438 0.9952; 0.6717 0.1616 0.2556; 0.6749 0.9977 0.5053; 0.8352 0.2519 0.5041; 0.6815 0.1673 0.7460; 0.8359 0.7415 0.0048; 0.8369 0.9176 0.2530; 0.6745 0.5043 0.5019; 0.8324 0.7480 0.5007; 0.6728 0.6712 0.7596; 0.8400 0.9099 0.7492", "Be": "0.1619 0.4421 0.7629; 0.9971 0.7071 0.2732; 0.8856 0.3912 0.7603; 0.6236 0.5229 0.0153", "Sc": "0.1475 0.7472 0.9983; 0.3314 0.0007 0.0029; 0.5094 0.2586 0.9992; 0.3318 0.9949 0.4839; 0.3308 0.1687 0.7316; 0.5074 0.4218 0.7420; 0.3260 0.6704 0.2457; 0.3224 0.4925 0.4884; 0.3284 0.6661 0.7412; 0.6750 0.9949 0.9897; 0.8339 0.4166 0.2416; 0.6696 0.6697 0.2388", "N": "0.9986 0.0020 0.1925; 0.1655 0.2431 0.1913; 0.9946 0.1630 0.4405; 0.1384 0.4082 0.4311; 0.9967 0.0008 0.6920; 0.0062 0.1631 0.9401; 0.1715 0.4137 0.9355; 0.1463 0.7575 0.2068; 0.9944 0.6627 0.4414; 0.1456 0.9114 0.4464; 0.0033 0.4911 0.6994; 0.1431 0.7525 0.6986; 0.9791 0.6469 0.9375; 0.1563 0.9225 0.9375; 0.3317 0.0025 0.2262; 0.5031 0.2441 0.2117; 0.3298 0.1857 0.4569; 0.5175 0.4143 0.4502; 0.3323 0.9850 0.6967; 0.5201 0.2435 0.6897; 0.3283 0.1760 0.9399; 0.5029 0.4359 0.9471; 0.3305 0.4820 0.2032; 0.4966 0.7667 0.1881; 0.3308 0.6804 0.4635; 0.5194 0.9107 0.4476; 0.3132 0.4861 0.6939; 0.5156 0.7514 0.6958; 0.3344 0.6606 0.9611; 0.4992 0.9058 0.9351; 0.6703 0.9996 0.2015; 0.8348 0.2383 0.1866; 0.6741 0.1630 0.4481; 0.8306 0.4165 0.4507; 0.6745 0.9984 0.7006; 0.8429 0.2533 0.6943; 0.6851 0.1726 0.9345; 0.6531 0.4925 0.1787; 0.8519 0.7564 0.1954; 0.6683 0.6653 0.4480; 0.8339 0.9140 0.4461; 0.8322 0.7474 0.6930; 0.6644 0.6638 0.9548; 0.8515 0.9023 0.9397", "O": "0.1429 0.2391 0.6787; 0.0149 0.4780 0.1663; 0.8673 0.3941 0.9273; 0.6712 0.5219 0.6853"}}, "run_times": ["one phase's search with PET-MAD, and its r²SCAN+rVV10 relaxations in our DFT code, 2 runs (96 atoms): 843 to 7,586 s each on 8 vCPUs (Intel Xeon).", "r²SCAN+rVV10 relaxations and responses to fields and strains, for 1 phase, in our DFT code (96 atoms): 671 s on 16 vCPUs (AMD EPYC).", "the phases relaxed again in r²SCAN, in our DFT code, with steps from PET-MAD (96 atoms): 129 s on 8 vCPUs (Intel Xeon).", "r²SCAN relaxations and responses to fields and strains, for 1 phase, in our DFT code (96 atoms): 774 s on 16 vCPUs (Intel Xeon).", "the phases relaxed again in PBEsol, in our DFT code, with steps from PET-MAD (96 atoms): 51 s on 8 vCPUs (Intel Xeon).", "PBEsol relaxations and responses to fields and strains, for 1 phase, in our DFT code (96 atoms): 330 s on 16 vCPUs (AMD EPYC).", "the phases relaxed again in LDA, in our DFT code, with steps from PET-MAD (96 atoms): 153 s on 8 vCPUs (Intel Xeon).", "LDA relaxations and responses to fields and strains, for 1 phase, in our DFT code (96 atoms): 483 s on 16 vCPUs (Intel Xeon).", "HSE06 relaxations and responses to fields and strains, for 1 phase, in our DFT code (96 atoms): 6,286 s on 16 vCPUs (Intel Xeon)."]}